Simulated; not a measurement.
{"formula": "BaIn4Ga3", "space_group": "P4/mmm", "property": "orbital make-up of the electronic states", "method": {"name": "r²SCAN, with Löwdin's projections of the states", "program": "our DFT code", "known_error": "In our tests on 61 crystals, our DFT code and VASP agreed within 0.05 eV on a centre and 1 point on a share nine times in ten, but another choice of orbitals often changes a share by 10 to 60% of itself, and typically moves a centre by 0.1 eV, or by 0.3 for an early metal's d and 0.7 for a metal's p."}, "notes": ["Our DFT code projects the states on free atoms' orbitals, made orthogonal by Löwdin's method, and our own script averages over energy, so counts and shares are approximate.", "A shell's centre is the mean energy of the middle 80% of its filled states, over all its element's atoms, and its marks are the means around their 10% and 90% points. Its count includes its share of the bonds, so a formally empty shell has one too.", "Energies are from the Fermi level, and states are counted down to −17 eV. A shell may have gaps between its marks, so its centre is a mean and needn't be a level. Weight in a distant band can pull a mark far out, and the centre too.", "Densities of states are of both spins, and are converged to about 5%, except beside narrow peaks and in dips. Those at the Fermi level are averaged over about 0.1 eV, so beside a steep edge they take in its tail.", "The rest of the states lies in shells that aren't named, such as most elements' outer s, or in no orbital, as between the atoms. Most metals' empty p shells aren't projected on, so their neighbours' counts and shares take in part of that weight.", "The empty d shell of Ba is projected on for the shares, and not for the counts.", "The d shell of Ba is wide enough to take in part of the neighbours' states, so its weight at the Fermi level can be too high.", "These states are calculated without spin–orbit coupling, which would split Ba 5p and In 5p."], "structure": {"cell": {"a": 4.957, "c": 8.337}, "sites": [["Ba", "1a", 0, 0, 0], ["In", "4i", 0, 0.5, 0.3196], ["Ga", "1b", 0, 0, 0.5], ["Ga", "2h", 0.5, 0.5, 0.1518]], "relaxed_in": "r²SCAN", "starting_structure": "a calculated one from the Alexandria database"}, "values": {"filled_shells": {"Ba 5p": {"electrons_per_atom": 5.9, "centre_eV": -14.32, "lower_mark_eV": -14.5, "upper_mark_eV": -13.7}, "In 5s": {"electrons_per_atom": 1.1, "centre_eV": -5.53, "lower_mark_eV": -9.2, "upper_mark_eV": -1.7}, "In 5p": {"electrons_per_atom": 1.9, "centre_eV": -3.68, "lower_mark_eV": -8.7, "upper_mark_eV": -0.9}, "Ga 4s": {"electrons_per_atom": 1.1, "centre_eV": -6.68, "lower_mark_eV": -9.4, "upper_mark_eV": -2.6}, "Ga 4p": {"electrons_per_atom": 2.3, "centre_eV": -3.35, "lower_mark_eV": -7.7, "upper_mark_eV": -0.9}}, "states_at_the_fermi_level_per_eV_per_atom": 0.25, "mean_states_per_eV_per_atom_in_ranges_from_the_fermi_level": {"−1.5 to 0 eV": 0.3, "−0.3 to 0 eV": 0.23, "0 to 0.3 eV": 0.33, "0 to 1.5 eV": 0.47}, "shares_at_the_fermi_level_percent": {"In 5p": 35, "Ga 4p": 29, "In 5s": 15, "Ba 5d": 10, "Ga 4s": 7, "the rest": 3}, "states_at_the_fermi_level_per_eV_per_atom_of_its_element": {"Ba 5d": 0.21, "In 5s": 0.075, "In 5p": 0.18, "Ga 4s": 0.045, "Ga 4p": 0.2}}, "ground_state": {"method": "r²SCAN", "program": "our DFT code", "energy_above_hull_meV_per_atom": 4, "magnetic_order": "none"}, "notes_on_the_results": {"notes": ["Within 1.5 eV of the Fermi level the density of states, per eV and atom and averaged over about 0.1 eV, is highest (0.60) at +1.15 eV. Within 1.5 eV of the Fermi level it is lowest (0.22) at −0.35 eV."]}, "run_times": {"this_property": ["Our DFT code, r²SCAN single point with density of states, 2 runs (8 atoms, 245 k-points, 1,352-point k-mesh for the density of states): 11 to 15 s each on 16 vCPUs (AMD EPYC).", "Of these, the runs added for the analysis of the shells (methods run: r²SCAN) used 2.9 vCPU-minutes.", "Of these, the runs added for the analysis of the Fermi level (methods run: r²SCAN) used 4.0 vCPU-minutes.", "A calculation may also rest on runs that weren't added for it."]}}